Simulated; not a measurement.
{"formula": "Y4CTe2", "space_group": "C2/m", "property": "electric field gradients and quadrupole couplings", "method": {"name": "r²SCAN+rVV10", "program": "dft", "known_error": "In our tests on 74 crystals, none a known magnet or with a U, 83 quadrupole couplings lay typically 10% from the measured ones, but small ones can be far off, and in four salts with nearly degenerate d orbitals Fe's Mössbauer splittings were mostly 1.6 to 3 times too large."}, "notes": ["The gradients are for atoms at rest. Vzz is the tensor's principal value of largest size. A site's number counts its element's sites in the structure's order.", "Spin–orbit coupling is left out, which can move the gradients at and beside Te. In our tests it moved some heavy elements' by next to nothing, and Bi's in Bi₂Se₃ by over half.", "The gradients are those of the magnetic state, whose order, uneven filling of the orbitals or slight distortion can give a site a gradient or an asymmetry that the structure's symmetry forbids. Where it makes a site's atoms differ, the largest is given."], "caution": "Some of these results are doubtful; see the notes after them.", "values": {"sites": {"Y1": {"Vzz_1e21_V_per_m2": 10.9, "asymmetry": 0.74}, "Y2": {"Vzz_1e21_V_per_m2": 6.67, "asymmetry": 0.66}, "C": {"Vzz_1e21_V_per_m2": 0.47, "asymmetry": 0.92, "Vzz_axis": "at 66° to its shortest bond (to Y)"}, "Te": {"Vzz_1e21_V_per_m2": 13.2, "asymmetry": 0.33}}}, "structure": {"cell": {"a": 12.153, "b": 3.89, "c": 8.199, "beta": 116.47}, "sites": [["Y", "4i", 0.061, 0, 0.3267], ["Y", "4i", 0.3588, 0, 0.9473], ["C", "2a", 0, 0, 0], ["Te", "4i", 0.3425, 0, 0.3195]], "relaxed_in": "r²SCAN+rVV10", "starting_structure": "a calculated one from the Alexandria database"}, "ground_state": {"method": "r²SCAN+rVV10", "program": "dft", "energy_above_hull_meV_per_atom": 22, "magnetic_order": "antiferromagnetic"}, "notes_on_the_results": {"notes": ["By Löwdin's projections, C's p orbital along the axis of Vzz holds 1.15 electrons, and the two across it 1.15 each on average. These counts move charge from anions to cations, so they compare only between sites with like neighbours, and to about 0.03 electron. In our tests an imbalance of under 0.2 electron followed the gradient poorly.", "At Y1, Y2 and Te, a coarser mesh of k-points may change the gradient by up to a quarter, or by 0.04 × 10²¹ V/m² where it is small.", "Where the asymmetry is near 1, Vzz's sign and axis say little.", "The remaining notes are on the crystal's structure and ground state.", "Each spin is spread over several atoms or lies between them. The spin density's absolute value adds up to 1.30 μB per formula unit, and the moments within atomic spheres, without their signs, to 0.25. The state that counts as parallel spins has a net moment of 0.57 μB per formula unit. DFT often gives a metal weak moments that the real one lacks, so this one's may not be real."]}, "run_times": {"this_property": ["r²SCAN+rVV10 single point with electric field gradients (14 atoms, 528 k-points, spin-polarised): 2.3 min on 16 vCPUs (Intel Xeon).", "r²SCAN+rVV10 single point with electric field gradients (14 atoms, 280 k-points, spin-polarised): 5.3 min on 4 vCPUs (Intel Xeon).", "r²SCAN+rVV10 single point (14 atoms, 288 k-points, spin-polarised): 4.6 min on 4 vCPUs (Intel Xeon).", "Together these used 76 vCPU-minutes."]}}